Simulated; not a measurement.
{"formula": "Na2V3O5(PO4)2", "space_group": "Pccn", "property": "orbital make-up of the electronic states", "method": {"name": "r²SCAN+U (U = 1 eV on V), with Löwdin's projections of the states", "program": "our DFT code", "known_error": "In our tests on eleven compounds of Cr to Ni, VASP's U, which acts on other orbitals than our DFT code's, gave the d states 1 to 9 points more of the valence edge, in one made the lowest empty state another band's, and moved the d states' centre up by up to 0.4 eV and the anion's p down by up to 0.6 in the five where those were compared, while another choice of orbitals often changes a share by 10 to 60% of itself."}, "notes": ["Our DFT code projects the states on free atoms' orbitals, made orthogonal by Löwdin's method, and our own script averages over energy, so counts and shares are approximate.", "A shell's centre is the mean energy of the middle 80% of its filled states, over all its element's atoms, and its marks are the means around their 10% and 90% points. Its count includes its share of the bonds, so a formally empty shell has one too.", "What a shell has below the lowest energy that is counted, as in the 2s bands of N, O and F, is left out, so its count can be short.", "Energies are from the valence-band top, and states are counted down to −12 eV. A shell may have gaps between its marks, so its centre is a mean and needn't be a level. Weight in a distant band can pull a mark far out, and the centre too.", "The U lowers the filled states of the shell that it acts on and raises the empty ones, so these figures depend on its size.", "The shares of the highest filled and the lowest empty state are means over any states that are degenerate with them. Those within 0.3 eV can differ, since a flatter band nearby can outweigh that state.", "The rest of the states lies in shells that aren't named, such as most elements' outer s, or in no orbital, as between the atoms. Most metals' empty p shells aren't projected on, so their neighbours' counts and shares take in part of that weight.", "The remaining notes are on the crystal's structure and ground state.", "r²SCAN+U can choose the wrong magnetic order, or give one to a crystal that really has none.", "A U can give moments to a compound with one d electron that really has none, as it does the metal SrVO₃, and VO₂, whose ions really pair."], "caution": "The crystal's structure or ground state is in some doubt; see the notes after the results.", "values": {"filled_shells": {"V 3d": {"electrons_per_atom": 2.9, "centre_eV": -4.37, "lower_mark_eV": -6.5, "upper_mark_eV": -1.4}, "P 3p": {"electrons_per_atom": 1.0, "centre_eV": -6.64, "lower_mark_eV": -7.4, "upper_mark_eV": -3.9}, "O 2p": {"electrons_per_atom": 4.9, "centre_eV": -4.0, "lower_mark_eV": -7.1, "upper_mark_eV": -2.0}}, "shares_within_0.3_eV_of_the_valence_band_top_percent": {"V 3d": 82, "O 2p": 16, "the rest": 2}, "shares_within_0.3_eV_of_the_conduction_band_bottom_percent": {"V 3d": 73, "O 2p": 23, "P 3p": 1, "the rest": 3}, "shares_of_the_highest_filled_state_percent": {"V 3d": 81, "O 2p": 17, "the rest": 2}, "shares_of_the_lowest_empty_state_percent": {"V 3d": 75, "O 2p": 20, "P 3p": 2, "the rest": 4}, "other_spins_edge_below_the_valence_band_top_eV": 1.56, "other_spins_edge_above_the_conduction_band_bottom_eV": 0.28, "top_and_bottom_have_opposite_spins": false}, "structure": {"cell": {"a": 10.24, "b": 12.001, "c": 8.292}, "sites": [["Na", "8e", 0.2194, 0.5371, 0.1042], ["V", "4c", 0.25, 0.25, 0.0616], ["V", "8e", 0.0207, 0.6344, 0.7572], ["P", "8e", 0.0117, 0.6196, 0.3702], ["O", "4c", 0.25, 0.25, 0.3681], ["O", "8e", 0.059, 0.7079, 0.2491], ["O", "8e", 0.0603, 0.5074, 0.3032], ["O", "8e", 0.0781, 0.6391, 0.5352], ["O", "8e", 0.102, 0.1565, 0.6075], ["O", "8e", 0.1372, 0.1193, 0.1112], ["O", "8e", 0.1461, 0.5878, 0.8511]], "relaxed_in": "r²SCAN+U (U = 1 eV on V)", "starting_structure": "a calculated one from the Materials Project"}, "ground_state": {"method": "r²SCAN+U", "program": "our DFT code", "energy_above_hull_meV_per_atom": 0, "magnetic_order": "ferromagnetic", "kind_of_order_is_decided_in_this_method": false}, "notes_on_the_results": {"notes": ["The remaining notes are on the crystal's structure and ground state.", "The magnetic order is undecided, since the lowest states are too close to rank with confidence.", "The gap depends on the order: in r²SCAN+U and on the same k-points, another state, with opposed spins and no net moment, has a gap that is 0.08 eV wider.", "The electrons with a U may settle in several states, and this is the lowest that a search found in this cell."]}, "run_times": {"this_property": ["Our DFT code, r²SCAN+U single point with density of states (80 atoms, 3×3×3 k-mesh, 210-point k-mesh for the density of states, spin-polarised): 5.3 min on 16 vCPUs (AMD EPYC)."]}}